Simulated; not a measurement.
{"formula": "SrFe2In3", "space_group": "Cmcm", "property": "plasma frequency and Fermi velocity", "method": {"name": "r²SCAN", "program": "The DFT code and BoltzTraP2 26.3.1", "known_error": "In our tests on 28 metals, its plasma frequencies missed the measured ones by 13% in the median and were mostly too high, most of all in the magnets Fe and FeSn, at 1.7 and 2.6 times the measured."}, "notes": ["BoltzTraP2 interpolated the bands from 322 irreducible k-points. The sums over the Fermi surface are at 300 K, without spin–orbit coupling. The plasma frequency is Drude's, unscreened. All electrons are taken to have one mean free path λ, which isn't calculated. Correlations that make electrons heavier are left out.", "These are the figures of the magnetic order that is given, and can change much with that order.", "The remaining notes are on the crystal's structure and ground state.", "r²SCAN puts the magnetic metals Cr, Fe and Co too low in energy beside many of their compounds, so one that has been made can seem unstable, most of all where that element is among its competing phases.", "r²SCAN can give a metal moments that are too large, or that the real one lacks, and can choose the wrong order."], "structure": {"cell": {"a": 11.148, "b": 8.974, "c": 5.475}, "sites": [["Sr", "4c", 0, 0.1693, 0.25], ["Fe", "8e", 0.291, 0, 0], ["In", "4c", 0, 0.5588, 0.25], ["In", "8g", 0.1942, 0.776, 0.25]], "relaxed_in": "r²SCAN", "starting_structure": "a guess, made by putting other elements into a known structure and scaling its cell"}, "values": {"plasma_frequency_eV": 1.82, "rms_fermi_velocity_1e5_m_per_s": 2.4, "resistivity_times_mean_free_path_1e-16_ohm_m2": 40.4, "lowest_plasma_frequency_eV": 0.9, "highest_plasma_frequency_eV": 2.71, "resistivity_times_mean_free_path_along_best_axis_1e-16_ohm_m2": 19.1, "resistivity_times_mean_free_path_along_worst_axis_1e-16_ohm_m2": 109}, "ground_state": {"method": "r²SCAN", "program": "dft", "energy_above_hull_meV_per_atom": 249, "magnetic_order": "antiferromagnetic"}, "notes_on_the_results": {"notes": ["The plasma frequency is 2.71 eV along c, 1.34 along b and 0.90 along a, with a root mean square of 1.82. On their own k-mesh, these sums have 0.50 states per eV and atom at the Fermi level.", "The resistivity times λ is 19.1 × 10⁻¹⁶ Ω m² along c, 78.6 along b and 109 along a, with a harmonic mean of 40.4."]}, "run_times": {"this_property": ["r²SCAN single point with band energies, 5 runs (12 atoms, 336 k-points, spin-polarised): from 48 s (bands at 58 k-points) to 2.3 min (bands at 320 k-points) on 16 vCPUs (Intel Xeon), summing to 8.5 min.", "BoltzTraP2, band interpolation and Boltzmann transport, 3 runs (12 atoms, 10 bands): from 2 s (58 irreducible k-points) to 2 s (322 irreducible k-points) on 4 vCPUs (AMD EPYC), summing to 6 s.", "Together these used 2.3 vCPU-hours."]}}